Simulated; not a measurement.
{"formula": "GdBi", "space_group": "Fm-3m", "property": "relaxed structure and formation energy", "method": {"name": "r²SCAN+rVV10", "program": "dft", "known_error": "On compounds with a large volume per atom in our tests, it missed measured formation enthalpies by 0.06 eV per atom and volumes by 1.7% on average. Its competing phases and elements may have used one too. Put on one zero, their energies agreed within 0.13 meV per atom in nine of ten, but about one magnetic run in fifty ended in another state."}, "notes": ["A learned potential took the relaxation's first steps, and DFT finished it. No distortion of lower symmetry was looked for, except any that an order of spins or orbitals brings, so the crystal may be unstable against one.", "The values with spin–orbit coupling rest on a further run, with no atom moved and the spins started along c. All the others leave it out.", "The hull is built from a list of measured and predicted phases of these elements, in the same method. Most of those were relaxed by a learned potential and then loosely by DFT, which in a few left the potential's cell as it was.", "Without spin–orbit coupling, which lowers free atoms of Tl, Pb, Bi and Po, the cohesive energy is too high.", "The states at the Fermi level are averaged over about 0.1 eV.", "Our list of phases has no other structure of this formula, so none was compared."], "caution": "Some of these results are doubtful; see the notes after them.", "structure": {"cell": {"a": 6.345}, "sites": [["Gd", "4a", 0, 0, 0], ["Bi", "4b", 0.5, 0.5, 0.5]], "relaxed_in": "r²SCAN+rVV10", "before_relaxation": {"source": "a calculated one from the Materials Project", "space_group": "Fm-3m", "cell": {"a": 6.388}, "sites": [["Gd", "4a", 0, 0, 0], ["Bi", "4b", 0.5, 0.5, 0.5]]}}, "values": {"formation_energy_eV_per_atom": -1.101, "energy_above_hull_meV_per_atom": 0, "cohesive_energy_eV_per_atom": 4.52, "band_gap_eV": 0.0, "states_at_fermi_level_per_eV_per_atom": 0.12, "unenhanced_sommerfeld_coefficient_mJ_per_K2_per_mol_of_atoms": 0.28, "density_g_per_cm3": 9.52, "volume_Å3_per_atom": 31.93, "magnetic_order": "antiferromagnetic", "kind_of_order_is_decided_in_this_method": true, "net_moment_μB_per_formula_unit": 0.0, "formation_energy_with_spin_orbit_eV_per_atom": -1.093, "band_gap_with_spin_orbit_eV": 0.0, "states_at_fermi_level_with_spin_orbit_per_eV_per_atom": 0.17, "dimensions_of_bonding": 3, "is_polar": false, "nearest_neighbours_Å": {"Gd–Bi": 3.17}, "neighbours": {"Gd": "6 Bi at 3.17 Å [octahedron]", "Bi": "6 Gd at 3.17 Å [octahedron]"}, "lowest_mixture_of_other_formulas": [{"formula": "Gd4Bi3", "space_group": "I-43d", "share_of_atoms": 0.7, "formation_energy_eV_per_atom": -1.013, "structure_is_by_analogy": true}, {"formula": "GdBi2", "space_group": "Cmcm", "share_of_atoms": 0.3, "formation_energy_eV_per_atom": -0.667, "structure_is_from": "Alexandria"}], "energy_above_that_mixture_meV_per_atom": -191}, "measured": ["The measured magnetic order is antiferromagnetic, in a type-II pattern, by neutron diffraction, at low temperature (quoted by Kushnirenko et al., arXiv:2406.12039, 2024).", "The measured Néel temperature is 27.5 K, by magnetic susceptibility, on a single crystal (Dwari et al., arXiv:2111.13836, 2021).", "The measured Weiss temperature is −48.6 K, by magnetic susceptibility, on a single crystal (Dwari et al., arXiv:2111.13836, 2021).", "The measured effective moment of the f ion is 8.1 μB, up to 300 K, from a Curie–Weiss fit, on a single crystal (Dwari et al., arXiv:2111.13836, 2021).", "A real order can be non-collinear, or repeat over a longer distance than any of the few arrangements that are calculated."], "notes_on_the_results": {"notes": ["The formation energy is relative to ferromagnetic hcp Gd and rhombohedral Bi.", "The relaxed crystal is itself among the listed phases, one from the Materials Project, and the Materials Project or the COD lists a sample in its space group.", "It has no gap, as the valence and conduction bands overlap, by at least 0.62 eV.", "With spin–orbit coupling it has no gap, as the valence and conduction bands overlap by at least 0.98 eV. Without it there is none, as they overlap by at least 0.62 eV. The two overlaps come from different k-points, so a change in them needn't all be the coupling's.", "r²SCAN+rVV10 can choose the wrong magnetic order in a metal."]}, "run_times": {"relaxation_and_ground_state": ["r²SCAN+rVV10 single point, 6 runs (spin-polarised): from 6 s (2 atoms, 12×12×12 k-mesh, light settings) to 16 s (4 atoms, 864 k-points, light settings) on 4 vCPUs (AMD EPYC), summing to 54 s.", "r²SCAN+rVV10 single point (8 atoms, 432 k-points, spin-polarised, light settings): 7 s on 16 vCPUs (AMD EPYC).", "r²SCAN+rVV10 relaxation (2 atoms, 11×11×11 k-mesh, spin-polarised, 4 steps): 9 s on 4 vCPUs (AMD EPYC).", "r²SCAN+rVV10 relaxation, 3 runs (spin-polarised): from 7 s (2 atoms, 3,456 k-points, 3 steps) to 14 s (4 atoms, 1,728 k-points, 4 steps) on 16 vCPUs (AMD EPYC), summing to 29 s.", "r²SCAN+rVV10 single point with band energies, 3 runs (4 atoms, 1,728 k-points, spin-polarised): from 7 s (bands at 8 k-points) to 19 s (bands at 663 k-points) on 16 vCPUs (AMD EPYC), summing to 40 s.", "r²SCAN+rVV10 single point with density of states (4 atoms, 1,323 k-points, spin-polarised): 10 s on 16 vCPUs (AMD EPYC).", "r²SCAN+rVV10+SOC single point with density of states (4 atoms, 1,323 k-points): 4.0 min on 16 vCPUs (AMD EPYC).", "r²SCAN+rVV10+SOC single point with band energies (4 atoms, 1,323 k-points, bands at 10 k-points): 3.2 min on 16 vCPUs (AMD EPYC).", "Together these used 2.4 vCPU-hours."]}}